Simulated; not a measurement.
{"formula": "RbMgVO4", "space_group": "F-43m", "property": "band gap", "method": {"name": "HSE06, without phonons or spin–orbit coupling, but for the values that name the coupling", "program": "dft"}, "structure": {"cell": {"a": 8.326}, "sites": [["Rb", "4a", 0, 0, 0], ["Mg", "4c", 0.25, 0.25, 0.25], ["V", "4b", 0.5, 0.5, 0.5], ["O", "16e", 0.382, 0.382, 0.382]], "relaxed_in": "r²SCAN", "starting_structure": "a calculated one from the Alexandria database"}, "values": {"band_gap_eV": 5.29, "gap_type": "indirect", "valence_top_at": "L", "conduction_bottom_at": "X", "least_direct_gap_eV": 5.52, "least_direct_gap_at": "Γ", "band_gap_with_spin_orbit_eV": 5.29}, "ground_state": {"method": "r²SCAN", "program": "dft", "energy_above_hull_meV_per_atom": 52, "band_gap_eV": 4.09, "magnetic_order": "none"}, "notes_on_the_results": {"notes": ["Spin–orbit coupling doesn't change the gap in r²SCAN on this structure, and so is taken not to change HSE06's."], "on_the_method": {"known_error": "In our tests on 35 oxides of early transition metals to which it gave over 4 eV, HSE06's gap was always wider than the measured one, mostly an edge of absorption, by 1.0 eV on average."}}, "run_times": {"this_property": ["HSE06 single point (7 atoms, 4×4×4 k-mesh): 9 s on 16 vCPUs (Intel Xeon).", "r²SCAN+SOC single point with band energies (7 atoms, 4×4×4 k-mesh, with a search for the band edges over many further k-points): 18 s on 16 vCPUs (Intel Xeon).", "Together these used 7.2 vCPU-minutes.", "Of these, the runs added for a study of the band edges with spin–orbit coupling (methods run: r²SCAN+SOC) used 4.8 vCPU-minutes.", "A calculation may also rest on runs that weren't added for it."]}}